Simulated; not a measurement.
{"formula": "CuO", "space_group": "P4_2/mmc", "property": "surface energy and band edges", "of": {"face": "(1 1 2)", "termination": "CuO, with CuO at 1.60 Å beneath it as cut"}, "method": {"name": "r²SCAN on a slab", "program": "dft", "known_error": "Magnets with a gap are untested, and on ten faces of other crystals ionisation energies were on average 0.8 eV too low in r²SCAN and 0.4 eV off in HSE06, and up to 1.7 and 1.1 too low."}, "notes": ["The slab was started in the crystal's magnetic order, and no other was tried at the face.", "The moments are sizes, for each element's outermost atoms, however deep those lie. Each is within a sphere whose radius is about 0.4 of its atom's shortest bond, so a change in that bond at the face changes the value by that alone.", "The cut breaks 14.9 Cu–Cu (2.89 Å) and 14.9 Cu–O (1.94 Å) bonds per nm², for the two new faces together.", "The slab's atoms weren't shaken in DFT, so any distortion that orders the orbitals at the face may have been missed. In our tests with a U on six faces whose ions have a choice of orbitals, shaking lowered two surface energies, by 12 and 23%.", "The slab is bare and stoichiometric. A learned potential (PET-OMat) chose its cut and starting positions, from which r²SCAN relaxed it, with its middle held. A reconstruction may have been missed.", "The remaining notes are on the crystal's structure and ground state.", "A real form can lie above another if it is made at high pressure or temperature. DFT can also misrank two forms, as r²SCAN puts rutile above anatase, and hcp Co above bcc.", "r²SCAN binds monovalent Cu in oxides too weakly against divalent Cu and the metal, by about 0.1 eV for each Cu atom in our test against measurement. So it makes Cu₂O unstable against CuO and Cu, though the real one is stable.", "r²SCAN can choose the wrong magnetic order, or give one to a crystal that really has none."], "caution": "The crystal's structure or ground state is in some doubt; see the notes after the results.", "structure": {"cell": {"a": 2.894, "c": 5.141}, "sites": [["Cu", "2c", 0, 0.5, 0], ["O", "2e", 0, 0, 0.25]], "relaxed_in": "r²SCAN", "starting_structure": "a measured one from the Crystallography Open Database", "slab": {"atoms": 88, "thickness_A": 17.6, "surface_cell": {"a": 4.09, "b": 13.14, "gamma": 90.0}}}, "values": {"surface_energy_J_per_m2": 1.17, "ionisation_energy_eV": 5.14, "electron_affinity_eV": 4.74, "gap_at_face_eV": 0.4, "tensile_surface_stress_averaged_over_directions_N_per_m": 0.7, "outer_atoms_move_out_from_slab_middle_A": {"O": -0.04, "Cu": -0.13}, "moment_within_spheres_of_topmost_atoms_μB": {"Cu": 0.51}, "their_moment_within_spheres_in_the_crystal_μB": {"Cu": 0.58}}, "measured": ["Measured on CuO (C2/c): ionisation energy 5.3 eV.", "Measured on CuO (C2/c): ionisation energy 5.34 eV (photoemission threshold)."], "ground_state": {"method": "r²SCAN", "program": "dft", "energy_above_hull_meV_per_atom": 9, "magnetic_order": "antiferromagnetic"}, "notes_on_the_results": {"notes": ["A calculation of the band edges in HSE06 failed.", "The remaining notes are on the crystal's structure and ground state.", "Its volume ends 6% larger than in the measured structure from which it began, which is beyond the usual error.", "The crystal's relaxation began in space group C2/c with 4 atoms in the primitive cell, and ended within 0.03 Å of the higher symmetry of space group P4_2/mmc.", "The crystal lies 9 meV per atom above another structure of this formula, one from the Materials Project in space group C2/c. That structure was calculated in its measured magnetic order, which our search of orders doesn't reach.", "Without a U, the gap in r²SCAN of a compound with moments on an open d shell can be several times too narrow."]}, "run_times": {"this_property": ["The learned potential PET-OMat, first guess at the structure, which DFT may not use (8 atoms): 16 s on 4 vCPUs (AMD EPYC).", "The learned potential PET-OMat, screening and relaxations of candidate slabs, 3 runs (at most 96 atoms): from 23 s (1 face) to 2.1 min (12 faces) on 16 vCPUs (Intel Xeon), summing to 3.4 min.", "r²SCAN relaxation in a fixed cell, 5 runs (spin-polarised, cell with vacuum): from 5.9 min (40 atoms, 16 k-points, 7 steps) to 46 min (64 atoms, 28 k-points, 4 steps) on 16 vCPUs (AMD EPYC), summing to 87 min.", "r²SCAN relaxation in a fixed cell, 2 runs (spin-polarised, cell with vacuum): 1.7 h (96 atoms, 28 k-points, 6 steps) and 1.8 h (64 atoms, 8 k-points, 9 steps) on 32 vCPUs.", "r²SCAN single point, 10 runs (spin-polarised): from 32 s (8 atoms, 375 k-points) to 19 min (88 atoms, 21 k-points, cell with vacuum) on 16 vCPUs (AMD EPYC), summing to 62 min.", "r²SCAN single point, 2 runs (8 atoms, spin-polarised): 44 s (350 k-points) and 48 s (441 k-points) on 4 vCPUs (AMD EPYC).", "r²SCAN single point, 3 runs (50 k-points, spin-polarised, cell with vacuum): from 15 min (64 atoms) to 2.0 h (96 atoms) on 32 vCPUs (AMD EPYC), summing to 3.9 h.", "r²SCAN single point with band energies, 2 runs (spin-polarised, cell with vacuum): 16 min (56 atoms, 25 k-points, bands at 38 k-points) and 32 min (88 atoms, 21 k-points, bands at 26 k-points) on 16 vCPUs (AMD EPYC).", "r²SCAN single point with band energies, 2 runs (8 atoms, bands at 1 k-point, spin-polarised): 10 s (75 k-points) and 17 s (243 k-points) on 4 vCPUs (AMD EPYC).", "HSE06 single point with band energies (8 atoms, 75 k-points, bands at 6 k-points, spin-polarised): 1.7 min on 16 vCPUs (AMD EPYC).", "HSE06 single point, with its SCF unconverged, 4 runs (spin-polarised, cell with vacuum): from 6.5 min (40 atoms, 9 k-points) to 31 min (56 atoms, 8 k-points) on 16 vCPUs (AMD EPYC), summing to 73 min.", "HSE06 single point, with its SCF unconverged (64 atoms, 8 k-points, spin-polarised, cell with vacuum): 17 min on 32 vCPUs (Intel Xeon).", "r²SCAN relaxation in a fixed cell, with its SCF unconverged (64 atoms, 8 k-points, spin-polarised, cell with vacuum, 5 steps): 47 min on 16 vCPUs (AMD EPYC).", "HSE06 single point, unfinished (64 atoms, 8 k-points, spin-polarised, cell with vacuum): 6.3 h on 32 vCPUs (AMD EPYC).", "Together these used 533 vCPU-hours.", "These runs were for 3 cuts of its faces together."]}}